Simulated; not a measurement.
{"formula": "Pb7Fe7F34", "space_group": "P-1", "property": "refractive index and optical absorption", "method": {"name": "r²SCAN+U by independent particles, moved to HSE06's gap, without excitons, local fields, phonons or spin–orbit coupling", "program": "dft", "known_error": "We have no test on magnets, and in our tests on 54 other crystals with direct gaps over 1.2 eV, it missed the refractive index measured below the gap by 3% on average."}, "notes": ["In a magnet one shift for all transitions is crude, and those within an ion's own shell, which colour many such crystals, are missing. If p, d or f levels of Pb form a band edge, spin–orbit coupling mixes them, which can brighten a weak or forbidden transition, though not one that parity forbids, and can shrink the spread between polarisations.", "The onsets share the error of HSE06's gap. In our tests on 44 magnetic insulators of 3d metals, HSE06 missed the measured gap, mostly an edge of absorption, by 0.7 eV on average, and was usually too wide.", "Coordinates of k are in the reciprocal axes of the conventional cell.", "The remaining notes are on the crystal's structure and ground state.", "In our tests on five chlorides and bromides, the gap in r²SCAN with a U was up to 1.5 eV too narrow. We have tested no fluoride, whose gap may be several eV too narrow.", "r²SCAN+U can choose the wrong magnetic order, or give one to a crystal that really has none.", "With a U, an order of the d orbitals can distort a crystal far more than it really does."], "caution": "The crystal's structure or ground state is in some doubt; see the notes after the results.", "structure": {"cell": {"a": 7.637, "b": 9.897, "c": 9.918, "alpha": 69.02, "beta": 79.93, "gamma": 79.88}, "sites": [["Pb", "1a", 0, 0, 0], ["Pb", "2i", 0.0962, 0.7389, 0.7423], ["Pb", "2i", 0.2934, 0.1613, 0.5448], ["Pb", "2i", 0.2982, 0.548, 0.1597], ["Fe", "1h", 0.5, 0.5, 0.5], ["Fe", "2i", 0.1984, 0.8639, 0.3505], ["Fe", "2i", 0.1994, 0.3544, 0.8619], ["Fe", "2i", 0.4648, 0.1663, 0.1642], ["F", "2i", 0.0026, 0.0088, 0.2605], ["F", "2i", 0.0114, 0.4925, 0.7583], ["F", "2i", 0.018, 0.2532, 0.0137], ["F", "2i", 0.0202, 0.7542, 0.4952], ["F", "2i", 0.1834, 0.7784, 0.2089], ["F", "2i", 0.1901, 0.489, 0.9639], ["F", "2i", 0.1953, 0.2097, 0.7782], ["F", "2i", 0.1957, 0.9657, 0.4827], ["F", "2i", 0.2279, 0.2505, 0.2469], ["F", "2i", 0.2979, 0.897, 0.9], ["F", "2i", 0.3202, 0.428, 0.4221], ["F", "2i", 0.3734, 0.9832, 0.2105], ["F", "2i", 0.3742, 0.4581, 0.7136], ["F", "2i", 0.3898, 0.7221, 0.4383], ["F", "2i", 0.3937, 0.2321, 0.9704], ["F", "2i", 0.4628, 0.6443, 0.8796], ["F", "2i", 0.4674, 0.8934, 0.6432]], "relaxed_in": "r²SCAN+U (U = 2.5 eV on Fe)", "starting_structure": "a measured one from the Crystallography Open Database"}, "values": {"refractive_index_at_long_wavelengths": 1.73, "electronic_permittivity": 2.98, "refractive_index_at_589_nm": 1.76, "refractive_index_at_589_nm_by_polarisation": {"at 9° from a": 1.75, "at 54° from c": 1.76, "at 39° from b": 1.78}, "birefringence_at_long_wavelengths": 0.024, "birefringence_at_589_nm": 0.027, "abbe_number": null, "onset_of_direct_absorption_at_1_per_μm_eV": 3.69, "onset_above_band_gap_eV": 2.09, "onset_of_direct_absorption_at_10_per_μm_eV": 5.36, "direct_absorption_at_589_nm_per_μm": 0, "efficiency_of_an_ideal_solar_cell_0.5_μm_thick_by_direct_absorption_percent": 0.4}, "ground_state": {"method": "r²SCAN+U", "program": "dft", "energy_above_hull_meV_per_atom": 4, "magnetic_order": "ferrimagnetic", "kind_of_order_is_decided_in_this_method": false}, "notes_on_the_results": {"notes": ["Every transition is moved up by 0.63 eV, which makes the least direct gap 1.65 eV, as in HSE06. The band gap in HSE06 is 1.60 eV, and without a phonon or the flip of a spin nothing is absorbed between the two.", "The transition across r²SCAN+U's least direct gap, at the zone-boundary point k = (0.5, 0, 0), is forbidden or nearly so: its Kane energy 2|p|²/m is under 0.01 eV. No transition at that point up to 3.0 eV higher has a mean Kane energy of 1 eV.", "Direct absorption that is under 1 per μm, but can still matter in a thick piece, begins at the least direct gap of 1.65 eV.", "Some polarisation reaches 1 per μm at 3.67 eV, and at 4.16 eV all of them do, a spread of 0.49 eV. The first polarisation lies at 35° from c and the last at 36° from c, 65° apart. In between, the strongest absorption falls back to 1.6 per μm, at 3.99 eV.", "Up to 9 eV, the mean ε₂, smoothed by 0.1 eV, has peaks of 0.28 at 3.8 eV and 1.4 at 6.1 eV.", "The mean index rises by 0.0281 from 656 to 486 nm, for an Abbe number of 27.1, which doesn't count, since the crystal absorbs at or near those wavelengths.", "Sunlight (AM1.5G) offers 25.6 mA/cm² above the band gap of 1.60 eV, of which a film 500 nm thick on a mirror, with no reflection at its front, absorbs 0.4 by direct transitions. With only the radiative loss of a perfect absorber with that gap, a film's efficiency would be 0.4%.", "The remaining notes are on the crystal's structure and ground state.", "The crystal's relaxation began in space group C2/m with 48 atoms in the primitive cell, and didn't keep that symmetry.", "The magnetic order is undecided, since the lowest states are too close to rank with confidence."]}, "run_times": {"this_property": ["HSE06 single point with band energies (48 atoms, 12 k-points, bands at 6 k-points, spin-polarised): 2.7 min on 32 vCPUs (AMD EPYC).", "r²SCAN+U single point with independent-particle optics (48 atoms, 64 k-points, 407 bands, k·p interpolation between the k-points, spin-polarised): 6.5 min on 16 vCPUs (AMD EPYC).", "r²SCAN+U single point with independent-particle optics (48 atoms, 64 k-points, 1 k-point for the optics, 97 empty bands, spin-polarised): 6.5 min on 16 vCPUs (AMD EPYC).", "Together these used 4.9 vCPU-hours."]}}